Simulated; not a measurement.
{"formula": "SrPdGa3", "space_group": "Cmcm", "property": "phonon-limited electrical resistivity", "method": {"name": "Harmonic phonons and their coupling to the electrons by linear response in r²SCAN, without spin–orbit coupling, and then the Boltzmann equation, whose result our own script scales to the converged plasma energy", "program": "dft", "known_error": "In our tests it gave 0.35 to 1.6 times the measured resistivities of 37 compounds, and typically 0.85 times."}, "notes": ["The mesh of phonons stands for a supercell 12 Å wide. The electrons' smearing of 0.4 eV, with which the phonons were calculated, can hide a weak charge-density wave. For the sums over the Fermi surface, the phonons and their coupling were interpolated onto a much denser mesh.", "The resistivity that is given without an axis is the inverse of the conductivity's mean over directions, the mean free path is a mean too, and the plasma energy a root mean square.", "In our tests on 20 superconductors, λ in r²SCAN was typically 1.5 times the value inferred from experiment."], "caution": "Some of these results are doubtful; see the notes after them.", "values": {"resistivity_300K_microohm_cm": 22, "resistivity_by_axis_300K_microohm_cm": {"a": 21, "b": 27, "c": 19}, "resistivity_rise_300K_percent_per_K": 0.35, "resistivity_77K_microohm_cm": 3.9, "resistivity_of_8nm_wire_along_best_of_three_axes_300K_microohm_cm": 39, "current_weighted_mean_free_path_300K_nm": 11, "drude_lifetime_300K_fs": 13, "electronic_thermal_conductivity_by_wiedemann_franz_300K_W_per_m_K": 33, "plasma_energy_eV": 4.1, "plasma_energy_by_axis_eV": {"a": 4.1, "b": 3.6, "c": 4.5}, "root_mean_square_fermi_speed_1e6_m_per_s": 0.69, "states_of_both_spins_at_fermi_level_per_eV_per_atom": 0.27, "electron_phonon_coupling_lambda": 0.32, "transport_electron_phonon_coupling": 0.32, "phonon_energy_below_which_half_of_the_transport_coupling_lies_meV": 14, "phonon_energy_below_which_half_of_the_resistivity_at_77K_lies_meV": 12}, "structure": {"cell": {"a": 6.431, "b": 10.451, "c": 5.991}, "sites": [["Sr", "4c", 0, 0.2351, 0.25], ["Pd", "4c", 0, 0.9011, 0.25], ["Ga", "4c", 0, 0.6599, 0.25], ["Ga", "8e", 0.2804, 0, 0]], "relaxed_in": "r²SCAN", "starting_structure": "a calculated one from the Materials Project"}, "ground_state": {"method": "r²SCAN", "program": "dft", "energy_above_hull_meV_per_atom": 0, "magnetic_order": "none"}, "notes_on_the_results": {"notes": ["In μΩ cm, the resistivity is 1207 times the transport coupling, λ_tr, over the square of the plasma energy in eV, times 0.97 for how fully 300 K excites the phonons, and times 0.97 for the rest: the current favours the states that scatter least, and the bands change within kT of the Fermi level. The rise with temperature and the value at 77 K are by Ziman's formula, which at 77 K lay 10 to 80% above the full Boltzmann equation in our tests.", "The wire is a square one along c, the best of three directions at right angles, whose walls scatter every electron diffusely. Wires in other directions may differ: in our two tests on cubic metals, they gave up to 7% more in NiAl, and about twice as much in ReO₃.", "The mean free path isn't scaled to the converged plasma energy, and its convergence with the mesh for the Fermi surface wasn't checked. With an eighth of the points on the mesh for the Fermi surface, the resistivity comes out within 1%, and the wire's differs by under 1%. The full mesh's density of states is within 3% of the converged one. The phonons' own mesh wasn't refined. At q = (0, 0, 0.5), q = (0, 1, 0.5) and q = (0.5, 0.5, 0) in the reciprocal axes of the cell that is given, where a distortion would double the primitive cell, the phonons are merely interpolated, so an instability there could be missed."]}, "run_times": {"this_property": ["r²SCAN single point, 2 runs (10 atoms): 5 s (48 k-points) and 20 s (448 k-points) on 4 vCPUs (AMD EPYC).", "r²SCAN relaxation (10 atoms, 192 k-points, 3 steps): 9 s on 16 vCPUs (AMD EPYC).", "r²SCAN DFPT electron–phonon coupling with its ground state, Boltzmann resistivity and Eliashberg equations (10 atoms, 216 k-points, 8-point q-mesh, 4,096-point fine k- and q-mesh): 40 min on 60 vCPUs (AMD EPYC).", "Together these used 40 vCPU-hours."]}}